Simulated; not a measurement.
{"formula": "SiSe2", "space_group": "Ibam", "property": "core-level shift in X-ray photoemission", "of": {"line": "Se 3d", "reference": "2H-NbSe₂, in space group 194"}, "method": {"name": "r²SCAN without spin–orbit coupling, with a core electron taken out of one atom in a supercell of 48 atoms, and the valence electrons relaxed (ΔSCF). Our own script subtracts the reference crystal's result", "program": "VASP 6.6.1, with our DFT code and pydefect 0.10.1 for a charged supercell's images", "known_error": "In our tests on 31 lines of mostly covalent crystals with a gap and no oxygen or halogen, it missed the measured shifts by 0.3 eV on average, usually too high, and by about 0.9 in diamond, AlN and ZnS, while in ionic oxides most shifts were about 1 eV too high."}, "notes": ["The hole leaves the supercell charged. The screening part includes a correction of +0.39 eV for its periodic images, with the electrons' permittivity of 4.0 to 6.1 that our DFT code gives in r²SCAN.", "Counted from the valence band's top, as the known error's measurements of such crystals are too, a shift tells as much of that top as of the atom's charge. Counted from the Fermi level, as most spectra are, the line would lie higher by up to that top's real distance from the conduction band. The top is r²SCAN's, whose error differs between kinds of state, so a small shift between two crystals with unlike tops may be the functional's.", "A positive shift is a higher binding energy than the reference's. The initial-state part is from the level's depth in the ground state, and the screening part is positive where the hole is screened less well than in the reference. Satellites, vibrations and surfaces are left out.", "The level's depth is from the crystal's own cell, and the screening part from two runs of the supercell with the same settings, with the hole and without. There the hole's atom is a species of its own, and the others may have softer PAW files.", "The reference was calculated at its measured structure.", "The remaining notes are on the crystal's structure and ground state.", "A real form can lie above another if it is made at high pressure or temperature. DFT can also misrank two forms, as r²SCAN puts rutile above anatase, and hcp Co above bcc.", "The gap in r²SCAN+rVV10 is typically 20 to 30% too narrow, by our tests."], "caution": "The crystal's structure or ground state is in some doubt; see the notes after the results.", "values": {"binding_energy_from_the_valence_band_top_eV": 53.85, "binding_energy_shift_eV": 0.75, "initial_state_part_eV": -0.33, "screening_part_eV": 1.09, "counted_from": "the valence band's top", "reference_counted_from": "the Fermi level"}, "structure": {"cell": {"a": 5.999, "b": 9.57, "c": 5.849}, "sites": [["Si", "4a", 0, 0, 0.25], ["Se", "8j", 0.2146, 0.1244, 0]], "relaxed_in": "r²SCAN+rVV10", "starting_structure": "a measured one from the Crystallography Open Database"}, "ground_state": {"method": "r²SCAN+rVV10", "program": "our DFT code", "energy_above_hull_meV_per_atom": 15, "magnetic_order": "none"}, "notes_on_the_results": {"notes": ["The remaining notes are on the crystal's structure and ground state.", "The crystal lies 15 meV per atom above another structure of this formula, one built by analogy with a form of SiS₂, in space group P2_1/c, whose strongest bonds, judged by their lengths, form layers."]}, "run_times": {"this_property": ["Our DFT code, r²SCAN DFPT permittivity and Born charges with their ground state (6 atoms, 5×5×5 k-mesh, 5×5×5 k-mesh for the density and further k-points of its own for the field's response): 10 s on 16 vCPUs (AMD EPYC).", "pydefect, image-charge correction: 2 s on 4 vCPUs (AMD EPYC).", "Its runs, timed or not, include those on its reference."]}}